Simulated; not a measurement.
{"formula": "SrAg2SiSe2S2", "space_group": "C2", "property": "orbital make-up of the electronic states", "method": {"name": "r²SCAN, with Löwdin's projections of the states", "program": "our DFT code", "known_error": "In our tests on 61 crystals, our DFT code and VASP agreed within 0.05 eV on a centre and 1 point on a share nine times in ten, but another choice of orbitals often changes a share by 10 to 60% of itself, and typically moves a centre by 0.1 eV, or by 0.3 for an early metal's d and 0.7 for a metal's p."}, "notes": ["Our DFT code projects the states on free atoms' orbitals, made orthogonal by Löwdin's method, and our own script averages over energy, so counts and shares are approximate.", "A shell's centre is the mean energy of the middle 80% of its filled states, over all its element's atoms, and its marks are the means around their 10% and 90% points. Its count includes its share of the bonds, so a formally empty shell has one too.", "Energies are from the valence-band top, and states are counted down to −12 eV, or −17 for Si 3p, Se 4p and S 3p. A shell may have gaps between its marks, so its centre is a mean and needn't be a level. Weight in a distant band can pull a mark far out, and the centre too.", "The shares of the highest filled and the lowest empty state are means over any states that are degenerate with them. Those within 0.3 eV can differ, since a flatter band nearby can outweigh that state.", "The empty d shell of Sr is projected on for the shares, and not for the counts.", "The d shell of Sr is wide enough to take in part of the neighbours' states, so its weight in the filled states can be too high.", "These states are calculated without spin–orbit coupling, which would split Se 4p.", "The remaining notes are on the crystal's structure and ground state.", "r²SCAN puts Cu's and Ag's filled d levels too high, so such a compound's gap is typically 0.6 to 1.1 eV too narrow, and can close."], "caution": "Some of these results are doubtful; see the notes after them.", "values": {"filled_shells": {"Ag 4d": {"electrons_per_atom": 9.8, "centre_eV": -4.4, "lower_mark_eV": -5.5, "upper_mark_eV": -2.8}, "Si 3p": {"electrons_per_atom": 2.2, "centre_eV": null, "lower_mark_eV": null, "upper_mark_eV": -3.6}, "Se 4p": {"electrons_per_atom": 4.8, "centre_eV": -3.7, "lower_mark_eV": -6.3, "upper_mark_eV": -1.7}, "S 3p": {"electrons_per_atom": 4.9, "centre_eV": -4.02, "lower_mark_eV": -6.6, "upper_mark_eV": -1.9}}, "shares_within_0.3_eV_of_the_valence_band_top_percent": {"S 3p": 38, "Se 4p": 32, "Ag 4d": 26, "Si 3p": 1, "the rest": 4}, "shares_within_0.3_eV_of_the_conduction_band_bottom_percent": {"Se 4p": 8, "S 3p": 6, "Ag 4d": 5, "Sr 4d": 3, "the rest": 78}, "shares_of_the_highest_filled_state_percent": {"S 3p": 39, "Se 4p": 33, "Ag 4d": 26, "the rest": 2}, "shares_of_the_lowest_empty_state_percent": {"Se 4p": 5, "Ag 4d": 5, "S 3p": 4, "Sr 4d": 2, "the rest": 84}}, "structure": {"cell": {"a": 9.735, "b": 7.783, "c": 6.903, "beta": 133.85}, "sites": [["Ag", "2a", 0, 0, 0], ["Ag", "2a", 0, 0.3884, 0], ["Sr", "2b", 0, 0.6792, 0.5], ["Si", "2b", 0, 0.166, 0.5], ["Se", "4c", 0.1918, 0.3345, 0.8758], ["S", "4c", 0.1792, 0.0143, 0.4949]], "relaxed_in": "r²SCAN", "starting_structure": "a calculated one from the Open Quantum Materials Database"}, "ground_state": {"method": "r²SCAN", "program": "our DFT code", "energy_above_hull_meV_per_atom": 22, "magnetic_order": "none"}, "notes_on_the_results": {"notes": ["Part of Si 3p lies far down, among the s bands, which pull its lower mark down to −14.0 eV, and can pull its centre too, which comes out at −7.89 eV, so neither is given as a value.", "The rest of the states lies in shells that aren't named, such as most elements' outer s, or in no orbital, as between the atoms. At the conduction-band bottom it is so large that the named shells are a poor description. Most metals' empty p shells aren't projected on, so their neighbours' counts and shares take in part of that weight."]}, "run_times": {"this_property": ["Our DFT code, r²SCAN single point with density of states, 2 runs (8 atoms, 6×6×6 k-mesh, 11×11×11 k-mesh for the density of states): 45 s each on 16 vCPUs (AMD EPYC).", "Of these, the runs added for the analysis of the shells (methods run: r²SCAN) used 12 vCPU-minutes.", "Of these, the runs added for the analysis of the band edges (methods run: r²SCAN) used 12 vCPU-minutes.", "A calculation may also rest on runs that weren't added for it."]}}